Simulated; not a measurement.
{"formula": "AlGeP", "space_group": "P3m1", "property": "vacancy", "of": {"defect": "Ge vacancy", "site": ["Ge", "1a", 0, 0, 0.7411], "charge": 0}, "method": {"name": "r²SCAN supercell, relaxed in a fixed cell", "program": "our DFT code", "known_error": "In 25 pure metals the vacancy's energy was 0.3 eV from the measured one on average and up to 1.1 eV off, and five vacancies other than O's in compounds with a gap were 0.2 to 1.1 eV too low; no alloy or metallic compound was checked, and of magnetic compounds only two oxides, whose O vacancies were 0.3 and 0.9 eV too high."}, "notes": ["It is in a supercell of 60 atoms that repeats every 10.4 Å.", "Only the neutral defect was calculated, though in a crystal with a gap a charged one may cost less.", "An element's sites are numbered in the order in which the structure lists them."], "caution": "Some of these results are doubtful; see the notes after them.", "structure": {"cell": {"a": 3.92, "c": 9.641}, "sites": [["Al", "1a", 0, 0, 0], ["Al", "1b", "1/3", "2/3", 0.3268], ["Ge", "1a", 0, 0, 0.7411], ["Ge", "1c", "2/3", "1/3", 0.6521], ["P", "1b", "1/3", "2/3", 0.0816], ["P", "1c", "2/3", "1/3", 0.4067]], "relaxed_in": "r²SCAN", "starting_structure": "a calculated one from the Alexandria database"}, "values": {"formation_energy_with_its_atom_put_in_its_element_eV": 2.79, "the_same_with_no_atom_moved_eV": 3.49, "element_as": "Ge (space group Fd-3m)", "change_of_net_moment_muB": null, "is_lower_by_another_search": true}, "ground_state": {"method": "r²SCAN", "program": "our DFT code", "energy_above_hull_meV_per_atom": 63, "magnetic_order": "none"}, "notes_on_the_results": {"notes": ["Of the sites that DFT relaxed, the cheapest is Ge1. The energy with no atom moved is rough, since it adds the gain by relaxing as found on the relaxation's coarser k-points.", "Relaxing moves the nearest atoms: 3 Ge by 0.37 Å inwards on average; 1 Al by 0.46 Å outwards. The distances that shorten by 0.4 Å or more, to under 3.6 Å, are 2 Ge–Ge from 3.92 to 3.22 Å and 1 Ge–Ge from 3.92 to 3.30 Å.", "It has a moment of 0.32 μB. This cell's electrons don't divide between the spins in whole numbers, as a lone defect's would, so its moment is unsure. The crystal's gap in r²SCAN is 1.00 eV, and the vacancy leaves 0.3 electrons in it, about 0.5 eV above the valence band (from 0.3 to 0.7 eV in this cell), and 2.0 empty states in it, about 0.5 eV above the valence band (from −0.1 to 0.8 eV in this cell).", "The final run's finer k-points raised the vacancy's energy by 0.09 eV, which is included. A learned potential (PET-OMat) gave DFT its first guesses, and found no other low minimum by pushing the atoms around this vacancy. From the undistorted crystal, DFT reached the same energy. Also relaxed: Ge2, 0.03 eV higher (its largest move is Ge's 0.34 Å and its shortest new contact is Ge–Ge at 3.35 Å).", "The crystal lies above a mixture that has elemental Ge, so Ge's chemical potential in it may be above the element's, which would raise the energy by as much.", "Our separate study of its charges, by VASP in the same functional, gave the neutral vacancy 2.20 eV against its element. So a lower form may have been missed here, though that study's supercell and single k-point may account for a few tenths of an eV.", "The remaining notes are on the crystal's structure and ground state.", "At its size, the gap in r²SCAN is typically 20 to 40% too narrow, by our tests, and can be under half the real one."]}, "run_times": {"this_property": ["The learned potential PET-OMat, relaxations of a supercell with a vacancy (59 atoms, 2 defect positions): 41 s on 16 vCPUs (AMD EPYC).", "Our DFT code, r²SCAN relaxation in a fixed cell, 7 runs (8 k-points): from 21 s (60 atoms, 5 steps) to 47 s (59 atoms, spin-polarised, 4 steps) on 16 vCPUs (AMD EPYC), summing to 3.8 min.", "Our DFT code, r²SCAN single point, 12 runs (59 atoms): from 17 s (8 k-points) to 54 s (18 k-points, spin-polarised) on 16 vCPUs (AMD EPYC), summing to 6.6 min.", "Our DFT code, r²SCAN single point, 2 runs (6 atoms): 9 s (80 k-points) and 13 s (180 k-points) on 4 vCPUs (AMD EPYC).", "Together these used 3.0 vCPU-hours.", "Its runs, timed or not, include those on the perfect crystal, but not any shared ones behind its element's energy."]}}